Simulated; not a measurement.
{"film": "amorphous In–Zn oxide (In:Zn = 1:2)", "defect": "one H in an oxygen vacancy", "method": "Plane-wave PAW DFT in VASP 6.6.1, with the potentials In_d, Ga_d_GW, Zn, O and H, at 450 eV, in a periodic amorphous cell of about 72 metal atoms, made self-consistent at the one k-point (¼, ¼, ¼). Each run begins with a rough one in PBEsol, which in a charged cell gives a BRMIX warning, as it starts from neutral atoms. Every run is a single point at a structure that r²SCAN relaxed in our DFT code, in a cell that a learned potential had quenched. A defect's structure is a minimum from a search about one site. It needn't be the lowest there, nor its charge the stable one. The cell has one defect for about 100 O, and a uniform background cancels any charge. Its O are matched to the perfect film's by the least movement, which also names any vacant site, and a distance from the defect is from the nearest of that site and its H. r²SCAN and LAK are meta-GGAs, and HSE06 is a screened hybrid. A shift is a core electron's binding energy, as XPS sees it, less its element's mean in the perfect cell. An initial-state shift has no hole, and is that of the depth of r²SCAN's 1s level, for the metals too. A shift with the hole comes from the cost in total energy of taking an electron from one atom's O 1s, In 3d, Ga 2p or Zn 2p shell and out of the cell, while the valence electrons relax, without spin, and the atoms and the other core electrons are held. That cost less the 1s level's depth is set against its mean over eight O, or two atoms of that metal, drawn at random from the perfect cell, and the difference is added to the initial-state shift. A defect's cell is aligned with the perfect one on the levels of the half of the atoms that lie furthest from the defect. The atoms described are any hydroxyl's O, the nearest metal to any H on metal and, where electrons are trapped, the nearby metal or pair of metals whose spheres gain most s electrons in r²SCAN. Beside an H, those must also match the metals that hold the electrons in our DFT code. If that leaves no O or no metal, the most changed one is added, which is that within 4 Å whose 1s level the defect moves most, up or down. In, Ga and Zn count as bonded to O within 2.65, 2.35 and 2.5 Å, and to H within 2.45, 2.2 and 2.25, and H to O within 1.3. Sites with no such form, which can be most of them, give no value. Two sites that lead to one form count once, and a quantity is over those that have it in all its methods.", "film's_making": "The film is modelled by 7 cubic, periodic and stoichiometric cells of 156 atoms, with no surface and no hydrogen of their own. A learned potential cooled each from a melt, at 10 K/ps from 1,900 to 700 K, at no pressure. 1 more of this film's cells was dropped for beginning to crystallise. r²SCAN relaxed the cells to zero pressure, though a cube keeps a shear stress of about 1 GPa, and aged them: it put a vacancy (neutral, and +2) or a proton at each O, or a hydride beside each metal atom, relaxed, undid that and relaxed again, and kept any form that was over 0.04 eV lower with no O–O or metal–metal bond. A wider search can still find lower ones. A sputtered or ALD film isn't made so, and its structure may differ.", "known_errors": "An initial-state shift can have the wrong sign beside a defect: in our first 450 or so defects, r²SCAN's hole added 0.4 to 1.0 eV at a hydroxyl, and took 0.3 to 1.0 eV from a metal with trapped electrons, 0.2 ± 0.1 from a hydride's metal and 0.1 ± 0.2 from an O beside a vacancy. Beside a charged defect that was alone, with no free carriers, the shifts would be roughly 0.2 eV higher for each positive charge and lower for each negative one, which can be 100% of them, and that isn't added. The few drawn atoms leave the zero of the shifts with a hole unsure by about 0.04 eV, or 8% of a shift of 0.5 eV. In five defects' cells, a cutoff of 600 eV or four k-points moved r²SCAN's shifts by at most 0.01 eV, or 2% of their mean size. Between gases, such shifts were within about 5% of those of PySCF with all electrons, though each metal had only two or three gases. No larger cell was tried, and no second code has repeated a film.", "lab_check": "Against hydroxyls' measured O 1s shifts in eight crystalline hydroxides and oxyhydroxides, r²SCAN's were 14% (0.16 eV) off on average, mostly too small, which passes our bar of 25%. LAK's and HSE06's were 12% off. In amorphous InGaZnO₄, ZnGa₂O₄ and ZnAl₂O₄, seven separations of O 1s from a metal's line, less the same in that metal's own oxide, were 92% (0.23 eV) off in r²SCAN, which misses that bar, though the sources themselves scatter by 0.1 to 0.3 eV. The shifts of metal–metal bonds in GaSe and InSe had the right sign and were 33% too small, but are too few for a test. No shift at a vacancy or a hydride was checked.", "summary_of": "XPS shifts", "density_g/cm³": 6.17, "cells": 7, "the In 3d shift of a metal with a share of the trapped electrons at charge −1 (with two electrons trapped on metals), with the hole, in eV": {"values": 21, "how_many_of_those_are_of_a_form_that": {"is shallow in r²SCAN, and may ionise in a larger cell": 20, "is of a sort that in HSE06 is almost never as stable as charge +1, except in Ga-rich films with no In": 21, "lies over another that a wider search found at its site": 8, "leaves a lasting rearrangement of the film": 4}, "mean": {"r²SCAN": -0.45, "LAK": -0.48, "HSE06": -0.53}, "standard_deviation": {"r²SCAN": 0.23, "HSE06": 0.27}, "least": {"r²SCAN": -0.78, "LAK": -0.82}, "most": {"r²SCAN": 0.0, "LAK": 0.01, "HSE06": -0.03}, "mean_by_the_atom's_neighbours,_or_for_a_hydroxyl's_H_by_its_O's": {"3 O (6 values)": {"r²SCAN": -0.44, "LAK": -0.46, "HSE06": -0.49}, "4 O (10 values)": {"r²SCAN": -0.49, "LAK": -0.53, "HSE06": -0.6}}}, "the O 1s shift of the most changed O within 4 Å at charge +1, with the hole, in eV": {"values": 21, "how_many_of_those_are_of_a_form_that": {"leaves a lasting rearrangement of the film": 4}, "mean": {"r²SCAN": 0.06, "LAK": 0.06, "HSE06": 0.07}, "standard_deviation": {"r²SCAN": 0.29, "LAK": 0.29, "HSE06": 0.3}, "least": {"r²SCAN": -0.88, "HSE06": -0.91}, "most": {"r²SCAN": 0.4, "LAK": 0.38, "HSE06": 0.47}, "mean_by_the_atom's_neighbours,_or_for_a_hydroxyl's_H_by_its_O's": {"In2Zn (4 values)": {"r²SCAN": -0.16, "LAK": -0.15, "HSE06": -0.14}, "In2Zn2 (7 values)": {"r²SCAN": 0.08, "LAK": 0.07, "HSE06": 0.09}, "InZn3 (5 values)": {"r²SCAN": 0.23, "LAK": 0.22}}}, "the O 1s shift of the most changed O within 4 Å at charge −1 (with two electrons trapped on metals), with the hole, in eV": {"values": 24, "how_many_of_those_are_of_a_form_that": {"is shallow in r²SCAN, and may ionise in a larger cell": 22, "is of a sort that in HSE06 is almost never as stable as charge +1, except in Ga-rich films with no In": 24, "lies over another that a wider search found at its site": 9, "leaves a lasting rearrangement of the film": 4}, "standard_deviation": {"r²SCAN": 0.44, "LAK": 0.45, "HSE06": 0.48}, "least": {"r²SCAN": -1.01, "LAK": -1.05, "HSE06": -1.13}, "most": {"r²SCAN": 0.43, "LAK": 0.44, "HSE06": 0.49}, "mean_by_the_atom's_neighbours,_or_for_a_hydroxyl's_H_by_its_O's": {"In2Zn (3 values)": {"r²SCAN": -0.71, "LAK": -0.75, "HSE06": -0.77}, "In2Zn2 (7 values)": {"r²SCAN": 0.06, "LAK": 0.05, "HSE06": 0.05}, "InZn3 (6 values)": {"r²SCAN": -0.13, "LAK": -0.16, "HSE06": -0.16}, "Zn4 (3 values)": {"r²SCAN": -0.11, "LAK": -0.15, "HSE06": -0.16}}}, "the Zn 2p shift of a metal with a share of the trapped electrons at charge −1 (with two electrons trapped on metals), with the hole, in eV": {"values": 19, "how_many_of_those_are_of_a_form_that": {"is shallow in r²SCAN, and may ionise in a larger cell": 17, "is of a sort that in HSE06 is almost never as stable as charge +1, except in Ga-rich films with no In": 19, "leaves a lasting rearrangement of the film": 2, "lies over another that a wider search found at its site": 8}, "mean": {"r²SCAN": 0.01, "LAK": -0.05, "HSE06": -0.07}, "standard_deviation": {"r²SCAN": 0.29, "LAK": 0.32, "HSE06": 0.32}, "least": {"r²SCAN": -0.45, "LAK": -0.58, "HSE06": -0.53}, "most": {"r²SCAN": 0.78, "LAK": 0.78, "HSE06": 0.77}, "mean_by_the_atom's_neighbours,_or_for_a_hydroxyl's_H_by_its_O's": {"2 O (4 values)": {"r²SCAN": 0.07, "LAK": 0.01, "HSE06": -0.03}, "3 O (15 values)": {"r²SCAN": -0.01, "LAK": -0.07, "HSE06": -0.08}}}, "the Zn 2p shift of the nearest metal to an H on metal at charge +1, with the hole, in eV": {"values": 18, "how_many_of_those_are_of_a_form_that": {"leaves a lasting rearrangement of the film": 4}, "mean": {"r²SCAN": 0.36, "LAK": 0.33, "HSE06": 0.36}, "standard_deviation": {"r²SCAN": 0.19, "LAK": 0.19, "HSE06": 0.2}, "least": {"r²SCAN": 0.0, "LAK": -0.04, "HSE06": -0.04}, "most": {"r²SCAN": 0.71, "LAK": 0.67, "HSE06": 0.73}}, "the Zn 2p shift of the nearest metal to an H on metal at charge −1 (with two electrons trapped on metals), with the hole, in eV": {"values": 23, "how_many_of_those_are_of_a_form_that": {"is shallow in r²SCAN, and may ionise in a larger cell": 21, "is of a sort that in HSE06 is almost never as stable as charge +1, except in Ga-rich films with no In": 23, "lies over another that a wider search found at its site": 8, "leaves a lasting rearrangement of the film": 4}, "mean": {"r²SCAN": 0.13, "LAK": 0.09, "HSE06": 0.1}, "standard_deviation": {"r²SCAN": 0.19, "LAK": 0.19, "HSE06": 0.2}, "least": {"r²SCAN": -0.33, "LAK": -0.36, "HSE06": -0.37}, "most": {"r²SCAN": 0.45, "LAK": 0.42, "HSE06": 0.48}, "mean_by_the_atom's_neighbours,_or_for_a_hydroxyl's_H_by_its_O's": {"3 O and 1 H (17 values)": {"r²SCAN": 0.2, "LAK": 0.14, "HSE06": 0.16}, "4 O and 1 H (6 values)": {"r²SCAN": -0.04, "LAK": -0.07, "HSE06": -0.07}}}, "the change from the perfect film in the mean initial-state shift of the O within 4 Å of the defect at charge +1, in eV": {"values": 21, "how_many_of_those_are_of_a_form_that": {"leaves a lasting rearrangement of the film": 4}, "mean": {"r²SCAN": 0.05}, "standard_deviation": {"r²SCAN": 0.09}, "least": {"r²SCAN": -0.11}}, "the change from the perfect film in the mean initial-state shift of the O within 4 Å of the defect at charge −1 (with two electrons trapped on metals), in eV": {"values": 24, "how_many_of_those_are_of_a_form_that": {"is shallow in r²SCAN, and may ionise in a larger cell": 22, "is of a sort that in HSE06 is almost never as stable as charge +1, except in Ga-rich films with no In": 24, "lies over another that a wider search found at its site": 9, "leaves a lasting rearrangement of the film": 4}, "mean": {"r²SCAN": -0.03}, "standard_deviation": {"r²SCAN": 0.09}, "least": {"r²SCAN": -0.3}, "most": {"r²SCAN": 0.13}}, "the change from the perfect film in the number of the cell's O with an initial-state shift of over +0.8 eV at charge +1": {"values": 21, "how_many_of_those_are_of_a_form_that": {"leaves a lasting rearrangement of the film": 4}, "mean": {"r²SCAN": 0.05}, "standard_deviation": {"r²SCAN": 0.22}, "least": {"r²SCAN": 0.0}, "most": {"r²SCAN": 1.0}}, "the change from the perfect film in the number of the cell's O with an initial-state shift of over +0.8 eV at charge −1 (with two electrons trapped on metals)": {"values": 24, "how_many_of_those_are_of_a_form_that": {"is shallow in r²SCAN, and may ionise in a larger cell": 22, "is of a sort that in HSE06 is almost never as stable as charge +1, except in Ga-rich films with no In": 24, "lies over another that a wider search found at its site": 9, "leaves a lasting rearrangement of the film": 4}, "mean": {"r²SCAN": 0.08}, "standard_deviation": {"r²SCAN": 0.28}, "least": {"r²SCAN": 0.0}, "most": {"r²SCAN": 1.0}}}